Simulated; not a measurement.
{"formula": "LaTiTaO6", "space_group": "Pna2_1", "property": "piezoelectric response", "method": {"name": "r²SCAN, from the Berry phases and stresses of strained cells, the Born charges and the vibrations at Γ, at 0 K", "program": "dft", "known_error": "In our tests of r²SCAN on three crystals like wurtzite, d₃₃ was 2 to 20% from the measured one, and a soft crystal's coefficients, or those whose electrons' and atoms' parts largely cancel, can be much further off."}, "notes": ["The coefficients are the independent ones of one domain, in Voigt's notation, with x along a and y in the plane of a and b. e is for a held strain, and d for a free crystal. Both change sign in the inverted crystal.", "The values leave out spin–orbit coupling.", "The remaining notes are on the crystal's structure and ground state.", "In a wide-gap oxide of Ti, V, Nb, Ta, Mo or W, the gap in r²SCAN is typically 0 to 15% below the measured edge of absorption, by our tests."], "values": {"largest_longitudinal_e_C_per_m2": 3.42, "largest_longitudinal_d_pC_per_N": 10.9, "largest_shear_d_pC_per_N": 11.8, "size_of_hydrostatic_d_pC_per_N": 6.0, "largest_longitudinal_g_mV_m_per_N": 8.1, "largest_thickness_coupling_k2_percent": 2.4, "largest_shear_thickness_coupling_k2_percent": 1.5, "largest_clamped_film_e31f_C_per_m2": 1.13, "largest_harvesting_figure_GPa": 3.0, "e_C_per_m2": {"e15": 0.19, "e24": -0.06, "e31": 0.18, "e32": 0.06, "e33": 3.42}, "d_pC_per_N": {"d15": 2.7, "d24": -0.6, "d31": -0.6, "d32": -4.3, "d33": 10.9}, "elastic_constants_GPa": {"C11": 256, "C12": 141, "C13": 85.1, "C22": 291, "C23": 128, "C33": 369, "C44": 104, "C55": 71.2, "C66": 93.8}}, "structure": {"cell": {"a": 10.974, "b": 5.46, "c": 7.556}, "sites": [["La", "4a", 0.0412, 0.0425, 0], ["Ti", "4a", 0.1424, 0.535, 0.256], ["Ta", "4a", 0.1456, 0.5374, 0.7448], ["O", "4a", 0.025, 0.2751, 0.2842], ["O", "4a", 0.0279, 0.2705, 0.7136], ["O", "4a", 0.1248, 0.6475, 0.4974], ["O", "4a", 0.1439, 0.4601, 0.0003], ["O", "4a", 0.2087, 0.8663, 0.1955], ["O", "4a", 0.2133, 0.8694, 0.8024]], "relaxed_in": "r²SCAN", "starting_structure": "a calculated one from the Materials Project"}, "ground_state": {"method": "r²SCAN", "program": "dft", "energy_above_hull_meV_per_atom": 0, "magnetic_order": "none"}, "notes_on_the_results": {"notes": ["The longitudinal e is largest in size along c, at +3.42 C/m². Of that, −0.02 comes from the electrons with the atoms held, and +3.44 from the atoms' shifts, to which the vibration at 93 cm⁻¹ (40% Ta, 24% La, 20% O and 15% Ti, by kinetic energy) gives +2.02.", "A plate's most nearly longitudinal thickness vibration has a coupling k² of up to 2.4%, with the plate's normal along c. Along it, the static permittivity with the cell held is 148, and the stiffness against stretching is 369 GPa. A shear thickness vibration's k² is up to 1.5%, with the normal along (x, y, z) = (0.00, 0.68, 0.73). Its motion is along (x, y, z) = (0.00, 0.79, −0.61), with an e of 1.11 C/m² in size and a stiffness at zero field of 99.3 GPa. The static permittivity along that normal is 91.3.", "In a film that its substrate holds in the plane, the transverse coefficient e₃₁,f, which is the charge on its faces for a stretch in the plane, is up to 1.13 C/m² in size, with the film's normal along c. With that normal, e₃₁,f is −1.13 C/m² for a stretch along (x, y, z) = (0.00, 1.00, 0.00), against −0.61 for one across that. Of the −1.13, +0.01 comes from the electrons with the atoms held, and −1.14 from the atoms' shifts. The harvesting figure e₃₁,f²/ε is up to 3.0 GPa, with the normal along (x, y, z) = (0.00, 0.92, 0.38), where e₃₁,f is 1.07 C/m² in size and the film's relative permittivity is 42.9.", "In size, the largest longitudinal d is 10.9 pC/N, along c. The largest voltage coefficient g of a plate with electrodes on its faces, which is d over the free crystal's permittivity, both along its normal, is 8.1 mV m/N, along c. The largest shear coefficient of any cut is 11.8 pC/N in size, with the field along (x, y, z) = (0.00, 0.57, 0.82), and the shear in a plane that contains the field. The hydrostatic coefficient, which is the polarisation that an equal pressure on all sides gives, is 6.0 pC/N in size. For a field along the polar axis, in whichever sense gives the larger result, the least of the three principal strain coefficients is −4.3 pC/N."]}, "run_times": {"this_property": ["r²SCAN DFPT Γ-point phonons, permittivity and Born charges with their ground state (36 atoms, 24 k-points, further k-points of its own for the field's response): 4.5 min on 16 vCPUs (Intel Xeon).", "r²SCAN DFPT Γ-point phonons with their ground state (36 atoms, 90 k-points): 14 min on 16 vCPUs (Intel Xeon).", "r²SCAN single point with Berry-phase polarisation, 7 runs (36 atoms, 60 k-points): 15 to 37 s each on 16 vCPUs (Intel Xeon), summing to 3.2 min.", "Together these used 5.7 vCPU-hours."]}}